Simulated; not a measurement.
{"title": "Selective deposition: RuCpEt(CO)₂ [dicarbonyl(cyclopentadienyl)(ethyl)ruthenium] on a layer of the inhibitor SiMe₃(NMe₂) [(dimethylamino)trimethylsilane] on methylated amorphous SiO₂ (a model of SiOCH), with 2.8 Si–CH₃ and 1.4 OH per nm²", "layer": {"each_molecule_binds_by": "SiMe₃(NMe₂) + H* → SiC₃H₉* + C₂H₇N", "molecules_in_the_full_cell": 1, "molecules_per_nm2": 0.7, "note": "The layer is taken as given here, whether or not it would form and last at a process's temperature."}, "notation": "A star marks what is bound to the surface, and an inhibitor's group is written as its formula in square brackets.", "series": [{"series": "Selective deposition: RuCpEt(CO)₂ [dicarbonyl(cyclopentadienyl)(ethyl)ruthenium] on a layer of SiMe₃(NMe₂) [(dimethylamino)trimethylsilane] on each surface", "what_changes": "the surface"}, {"series": "Selective deposition: each precursor on a layer of SiMe₃(NMe₂) [(dimethylamino)trimethylsilane] on methylated amorphous SiO₂ (a model of SiOCH), with 2.8 Si–CH₃ and 1.4 OH per nm²", "what_changes": "the precursor"}, {"series": "Selective deposition: RuCpEt(CO)₂ [dicarbonyl(cyclopentadienyl)(ethyl)ruthenium] on a layer of each inhibitor on methylated amorphous SiO₂ (a model of SiOCH), with 2.8 Si–CH₃ and 1.4 OH per nm²", "what_changes": "the inhibitor"}], "method": {"slab": "The slab was cut from a glass that the learned potential PET-MAD-S 1.6 quenched from the melt, and that r²SCAN+rVV10 relaxed to zero stress. Its lower part is held, and the cut bonds there are capped with H or OH. That potential chose which silanols to condense, and CH₃ then took the place of four of the six OH that were left. One OH lies in the open, and the other is sheltered, on a Si that also bears a CH₃. r²SCAN+rVV10 relaxed that, and found none of a learned potential's annealed forms lower. Learned potentials proposed the layer's packing. For this record DFT relaxed all but the 34 held atoms of the slab's 121 (Si₃₀C₇H₂₈O₅₆), in a periodic cell of 12.05 by 12.04 Å at 91° (1.45 nm²) that is 27.5 Å high.", "dft": "Plane-wave PAW DFT, with a cutoff of 540 eV (around which the plane waves fade out), the Γ point alone, Gaussian smearing of 0.01 eV and a dipole correction. Each gas is one molecule in a box, at the same cutoff. Structures were converged on r²SCAN+rVV10's own forces, to 0.05 eV/Å, or at worst 0.1, unless a doubt says otherwise, by our optimiser, in which a learned potential only chooses the next point. Each energy is then a single point with a search for lower electronic states, magnetic ones included. The values in HSE06-D3(BJ), optB88-vdW, rev-vdW-DF2 and ωB97M-V are such single points on r²SCAN+rVV10's structures, and not those methods' own minima or saddles.", "search": "The structures were proposed by the potential PET-MAD (PET-MAD-S 1.6, learned from r²SCAN without spin), with D3(BJ) added. For binding, the whole precursor was dropped on the layer from up to 32 starts, and the lowest were briefly annealed with the layer. A reaction's own start counts as bound too, unless the potential's way in to it has a hump that would hinder it. A lower start behind such a hump is noted, or listed as a reaction if it binds by over 1.8 eV. Each search's energies count from the lowest, in DFT, of a few forms of the layer alone, among them any lower one that it had itself made. These reactions were searched, unless a note says otherwise: the sort that is fastest on the clean face and up to two others, at the roomiest places that the layer leaves, and the likeliest of a few sorts of attack on the inhibitor. For each, the precursor was lowered into the layer from up to 32 starts, held with its bonds half made, and annealed. The lowest structures were climbed to saddles, or scanned along those bonds. Where the top was low, the precursor was also drawn back out by stages, to look for a higher point on its way in. DFT then converged the best path's top and its products, but didn't follow the path between them. A saddle has a negative curvature in DFT along the reacting bonds, and may have soft unstable motions besides. Where none was reached, the top is a structure that springs held, without the springs' energy, which can lie above or below the true saddle. Where the way in has a top too, the values are for the one whose free energy at 500 K is estimated to be higher, and each rate takes whichever is higher by its own method and temperature. A second learned potential also annealed some of the best structures, and its structure is used where DFT found that clearly lower. Where that had lowered a saddle much, its products were also relaxed from there, and are given if they're clearly lower. A lower pose or path, or another reaction altogether, may exist.", "warnings": "The optimiser's points go through the program's interface for dynamics, which can warn of a trajectory's energy whenever the search jumps to an unrelated structure. A real change of electronic state at a given structure shows against its single point, and is then listed as a doubt.", "states": "All of these are r²SCAN+rVV10's, unless a key names another method. An atom's number is its place in the cell, and a bonded neighbour is any atom within about 1.3 times the sum of the covalent radii, which at a saddle can be a mere contact. Energies count from the surface before the step, with any arriving gas far away. A slab's gap and edges are those of the whole thin slab at its k-points, surface states and underside included, so they aren't the material's own. The dipole is the whole cell's, and is positive where its positive end is on top. The room above a site is the mean distance to the inhibitors' nearest heavy atom from points 1.5, 3 and 4.5 Å above it, each counted up to 6 Å. Positions are those of the precursor and the atoms that hold it, with the vacuum along +z.", "rates": "Rates are by transition-state theory, from each named method's energies on r²SCAN+rVV10's structures, with a value for each temperature. The spread is the range of the methods' logarithms. rev-vdW-DF2 and optB88-vdW are close kin, so their agreement shows little. Gases are ideal, with their translation, rigid rotation, symmetry number and spin. Estimated vibrations come from a rule of ours, which turns a gas's rigid motions into soft vibrations and is fitted to calculated ones, so their prefactors are only typical ones. On 919 calculated states, most of them outside that fit, it misses the free energy's thermal part by 12% on average (about 13-fold in a rate at 280 °C), and by far more with bulky ligands, so it's shifted to match a like calculated state where there is one. For a bulky precursor that is bonded or reacting on an insulator's layer, that shift instead comes from fits of ours to how tightly its structure is held, made on about 4,000 calculated states. With each face left out in turn, they miss those states' thermal part by 5% on average (about threefold in a rate at 250 °C). They're less sure in the most crowded states, and at a top that is no saddle. Every site is taken to cover 0.2 nm², to match the calculated one, to ignore its neighbours and to trap each molecule that strikes it while it's empty. Desorption follows from that by detailed balance. “At once” marks a constant over kT/h, about 10¹³ s⁻¹, where this theory fails and no spread is given. A reaction's rate is how fast an unreacted site is converted for good, if that were its only reaction. A product can fall back until its by-product leaves, or until a further step uses it up, which is assumed to take a second. Only the time that a site spends unreacted is counted, so a rate can exceed that step's. The rate includes the wait for a molecule, so it can't exceed the collisions, and methods that all reach that limit may still differ on the barrier. Tunnelling, other conformers and a weakly bound molecule's free gliding are left out, so the spread isn't the whole error. These are single steps on an ideal face, and not rates of growth."}, "known_errors": ["This method's transition states missed our check against measurements: r²SCAN+rVV10 put 18 of 19, mostly of small molecules on silicon and metals, lower against the gas than experiments do, and was off by 0.38 eV on average (76% of their mean size, or 3.7 decades in a rate at 250 °C), and rev-vdW-DF2 by 0.30 eV (59%). A second check judged r²SCAN+rVV10's mean errors by pass marks that we fixed beforehand. Its measurements are mostly of small molecules, and its desorptions mostly of weakly bound ones, near 200 K. The 55 free-energy barriers to desorption from metals were 22% off, mostly too high, which passes, but is no better than guessing one value for all (rev-vdW-DF2 was 30% off, mostly too low, and misses). Without Au and Ag r²SCAN+rVV10's error is 32%, which would miss. The 31 on bare oxides and graphite were 18% off, which passes (rev-vdW-DF2 was 29% off, and misses). The 20 prefactors of desorption were 1.5 decades off, mostly too high, which only just passes, but is no better than guessing one value for all. The 16 free-energy barriers to a first reaction on metals were 26% off, mostly too low, which misses (rev-vdW-DF2 was 26% off, mostly too low, and misses). The 14 free-energy barriers to a layer's decomposition on metals were 51% off, mostly too high, which misses, and is no better than guessing one value for all (rev-vdW-DF2 was 50% off, and misses). The worst was four times too high, in a perfect layer that left its fragments no free site, and 3 more layers gave no value. The 10 chances that a precursor reacts at a collision were 4.2 decades off, too high in 8, which misses, and is no better than guessing one value for all (rev-vdW-DF2 was 4.0 decades off, too high in 8, and misses). About half of those references are our estimates from the dose that saturates a face, whereas the calculation is for its best site. The 12 chances that H₂ or CH₄ reacts at a collision with a metal were 1.6 decades off, too high in 12, which passes (rev-vdW-DF2 was 1.0 decades off, too high in 10, and passes). The 43 full layers' densities were 27% off, which misses. On metals the outcome was right for 42 of 43 molecules that react on heating, and 18 of 27 that leave whole, which misses. Another 5 of its slowest cases hadn't ended. No rate was checked for a precursor of Mo, Ru or Hf, on a native oxide, or for any precursor on a layer.", "The layer is one packing in a small periodic cell, on an ideal slab, and a missing molecule repeats in every cell. A real layer has a range of gaps, and boundaries and dirt, and can spread aside to make room. A co-reactant can also change it, as by hydrolysing a silane's remaining ligands. So these numbers don't say whether a real film grows. No barrier in a layer has been checked against a measurement.", "Forty cases on layers were searched again, from another seed and with twice the effort. In r²SCAN+rVV10, 76 bound states moved by 0.06 eV on average (5% of the binding), and three were lower by 0.2 to 0.9 eV. 126 reactions' tops moved by 0.15 eV (13% of their mean distance from the gas's level): 12 were lower by 0.2 to 1.3 eV, and 14 higher by 0.2 to 1.0. So the fastest rate at 250 °C moved over a hundredfold on 17 of 75 faces. Both searches share their potentials and their rules for sites, and can miss the same path.", "Outside the rates, energies are electronic ones, extrapolated to no smearing, with no zero-point, thermal or entropy terms and no spin–orbit coupling. They hold for this slab and coverage, and the slab's size wasn't varied for this case.", "These are calculated steps on ideal slabs, and no forecast of whether or where a film grows, even where the methods agree. A rule that we built on such steps called 22 of 50 published cases of selective deposition rightly (44%), where always saying “no selectivity” gets 25.", "The SiOCH slab may not be in its lowest form. "], "doubts": ["This is one patch of 1.5 nm² of one glass, whose sites differ from each other and from other patches'. It has strained small rings, and hollows about 5 Å deep. Its methyls are all on top, where a real low-k film also has them inside, and often pores."], "on_the_full_layer": {"the_layer_alone": {"room_above_the_roomiest_site_Å": 6.0, "gap_eV": {"r²SCAN+rVV10": 5.81, "HSE06-D3(BJ)": 6.68}, "band_edges_from_the_vacuum_eV": {"r²SCAN+rVV10": {"highest_filled": -7.05, "lowest_empty": -1.24}, "HSE06-D3(BJ)": {"highest_filled": -7.72, "lowest_empty": -1.04}}, "dipole_e_Å": 0.0}, "binding": {"value": {"quantity": "adsorption energy of the whole precursor, which is negative where it binds", "eV": {"r²SCAN+rVV10": -0.62, "HSE06-D3(BJ)": -0.7, "optB88-vdW": -0.84, "rev-vdW-DF2": -0.57, "ωB97M-V": -0.7}, "agreement": "The slab's 5 methods with dispersion agree on the sign, and span 0.27 eV, or 44% of r²SCAN+rVV10's value."}, "held_by": "no bond or hydrogen bond, going by distances", "shortest_distances_Å": {"its H to the face's Si": 2.98}, "height_of_its_Ru_above_the_undisturbed_layer's_highest_heavy_atom_Å": 0.5, "bader_charge_of_the_bound_molecule_e": 0.01}, "reactions": [{"sort": "exchange of its C₅H₅ with the face's O–H", "equation": "O–H* + RuCpEt(CO)₂ → O–RuEt(CO)₂* + CpH", "outcome": "DFT converged a saddle, which in the learned potential leads from the whole precursor to the products. On the way in between the inhibitors, the potential found no hump that lay above both its own top of the reaction and a level 1.1 eV under the gas.", "values": [{"quantity": "energy of the saddle, from the layer and the gas apart", "eV": {"r²SCAN+rVV10": 1.06, "HSE06-D3(BJ)": 1.08, "optB88-vdW": 0.74, "rev-vdW-DF2": 1.11, "ωB97M-V": 1.33}, "agreement": "The slab's 5 methods with dispersion agree on the sign, and span 0.59 eV, or 56% of r²SCAN+rVV10's value."}, {"quantity": "barrier, from the bound precursor to the saddle", "eV": {"r²SCAN+rVV10": 1.69, "HSE06-D3(BJ)": 1.79, "optB88-vdW": 1.57, "rev-vdW-DF2": 1.68, "ωB97M-V": 2.02}, "agreement": "The slab's 5 methods with dispersion span 0.45 eV, or 27% of r²SCAN+rVV10's value."}, {"quantity": "that top less the same reaction's on the clean face, each from its own reactants apart, in its own cell and at its own best site, which needn't be the same one", "eV": {"r²SCAN+rVV10": 0.54, "HSE06-D3(BJ)": 0.56, "optB88-vdW": 0.47, "rev-vdW-DF2": 0.51, "ωB97M-V": 0.5}, "agreement": "The slab's 5 methods with dispersion agree on the sign, and span 0.09 eV, or 17% of r²SCAN+rVV10's value."}, {"quantity": "reaction energy with all the products on the surface, from the layer and the gas apart", "eV": {"r²SCAN+rVV10": 0.67, "HSE06-D3(BJ)": 0.63, "optB88-vdW": 0.26, "rev-vdW-DF2": 0.75, "ωB97M-V": 0.7}, "agreement": "The slab's 5 methods with dispersion agree on the sign, and span 0.49 eV, or 73% of r²SCAN+rVV10's value."}, {"quantity": "reaction energy with its last product in the gas, from the layer and the gas apart", "eV": {"r²SCAN+rVV10": 1.63, "HSE06-D3(BJ)": 1.58, "optB88-vdW": 1.24, "rev-vdW-DF2": 1.58, "ωB97M-V": 1.81}, "agreement": "The slab's 5 methods with dispersion agree on the sign, and span 0.57 eV, or 35% of r²SCAN+rVV10's value."}], "notes": ["HSE06-D3(BJ)'s values are less sure, since the program warned of the reaction's top (dispersion reference change)."], "states": [{"state": "the reaction's top", "energy_eV": 1.06, "lengths_Å": {"H108–C123": 1.32, "Ru122–O107": 2.1, "O107–H108": 1.31, "Ru122–C123": 3.28, "Ru122–C124": 3.23, "Ru122–C125": 2.71, "Ru122–C126": 2.43, "Ru122–C127": 2.87}, "height_of_its_Ru_above_the_undisturbed_layer's_highest_heavy_atom_Å": -0.6, "bonded_neighbours_Å": {"O107": "Si72 1.62, Ru122 2.10", "H108": "C123 1.32", "Ru122": "C140 1.83, C142 1.83, C134 2.10, C126 2.43, O107 2.10", "C123": "H128 1.08, H108 1.32, C127 1.44, C124 1.45"}, "bader_charges_e": {"O107": -1.44, "H108": 0.41, "Ru122": 0.97, "C123": -0.17}, "gap_eV": {"r²SCAN+rVV10": 3.17, "HSE06-D3(BJ)": 4.01}, "dipole_e_Å": -0.1}, {"state": "the products on the surface", "energy_eV": 0.67, "lengths_Å": {"H108–C123": 1.1, "Ru122–O107": 2.02, "O107–H108": 2.45, "Ru122–C123": 3.34, "Ru122–C124": 3.67, "Ru122–C125": 3.29, "Ru122–C126": 2.58, "Ru122–C127": 2.57}, "height_of_its_Ru_above_the_undisturbed_layer's_highest_heavy_atom_Å": -1.0, "bonded_neighbours_Å": {"O107": "Si72 1.58, Ru122 2.02", "H108": "C123 1.10", "Ru122": "C140 1.83, C142 1.84, C134 2.09, O107 2.02", "C123": "H108 1.10, H128 1.10, C124 1.49, C127 1.49"}, "bader_charges_e": {"O107": -1.5, "H108": 0.1, "Ru122": 1.01, "C123": 0.0}, "gap_eV": {"r²SCAN+rVV10": 3.21, "HSE06-D3(BJ)": 4.24}, "dipole_e_Å": -0.1}, {"state": "the surface without what leaves", "energy_eV": 1.63, "lengths_Å": {"Ru122–O107": 1.94}, "height_of_its_Ru_above_the_undisturbed_layer's_highest_heavy_atom_Å": -1.6, "bonded_neighbours_Å": {"O107": "Si72 1.60, Ru122 1.94", "Ru122": "C140 1.80, C142 1.83, C134 2.07, O107 1.94"}, "bader_charges_e": {"O107": -1.46, "Ru122": 1.0}, "gap_eV": {"r²SCAN+rVV10": 3.3, "HSE06-D3(BJ)": 4.38}, "dipole_e_Å": -0.08}], "positions_Å": {"the reaction's top": "Si72 8.62 6.65 14.66; O107 7.37 6.43 15.67; H108 6.14 6.39 15.21; Ru122 6.94 6.32 17.72; C123 4.82 6.39 15.22; C124 4.61 5.09 15.84; C125 4.50 5.27 17.21; C126 4.55 6.69 17.49; C127 4.69 7.36 16.28; H128 4.55 6.59 14.19; H129 4.63 4.15 15.32; H130 4.37 4.49 17.94; H131 4.30 7.15 18.44; H132 4.73 8.43 16.15; C133 6.72 9.15 18.77; C134 7.75 8.20 18.18; H135 7.17 10.14 18.92; H136 5.85 9.27 18.13; H137 6.37 8.81 19.75; H138 8.10 8.55 17.21; H139 8.61 8.11 18.85; C140 8.58 5.60 18.10; O141 9.61 5.17 18.38; C142 6.48 6.09 19.48; O143 6.20 5.94 20.59"}}, {"sort": "exchange of its Et with the face's O–H", "equation": "O–H* + RuCpEt(CO)₂ → O–Ru(C₅H₅)(CO)₂* + C₂H₆"}, {"sort": "loss of its CO to the gas", "equation": "RuCpEt(CO)₂ → Ru(C₅H₅)Et(CO)* + CO", "outcome": "DFT converged a saddle. On the way in between the inhibitors, the potential found no hump that lay above both its own top of the reaction and a level 1.1 eV under the gas.", "doubts": ["Some of these results are doubtful; see the notes after them."], "values": [{"quantity": "energy of the saddle, from the layer and the gas apart", "eV": {"r²SCAN+rVV10": 1.78, "HSE06-D3(BJ)": 1.67, "optB88-vdW": 1.46, "rev-vdW-DF2": 1.84, "ωB97M-V": 1.37}, "agreement": "The slab's 5 methods with dispersion agree on the sign, and span 0.47 eV, or 26% of r²SCAN+rVV10's value."}, {"quantity": "barrier, from the bound precursor to the saddle", "eV": {"r²SCAN+rVV10": 2.41, "HSE06-D3(BJ)": 2.37, "optB88-vdW": 2.3, "rev-vdW-DF2": 2.4, "ωB97M-V": 2.07}, "agreement": "The slab's 5 methods with dispersion span 0.34 eV, or 14% of r²SCAN+rVV10's value."}, {"quantity": "that top less the same reaction's on the clean face, each from its own reactants apart, in its own cell and at its own best site, which needn't be the same one", "eV": {"r²SCAN+rVV10": 0.42, "HSE06-D3(BJ)": 0.26, "optB88-vdW": 0.35, "rev-vdW-DF2": 0.45, "ωB97M-V": -0.02}, "agreement": "The slab's 5 methods with dispersion lie on both sides of zero, and span 0.47 eV, or 112% of r²SCAN+rVV10's value."}, {"quantity": "reaction energy with all the products on the surface, from the layer and the gas apart", "eV": {"r²SCAN+rVV10": 1.51, "HSE06-D3(BJ)": 1.36, "optB88-vdW": 1.19, "rev-vdW-DF2": 1.6, "ωB97M-V": 0.94}, "agreement": "The slab's 5 methods with dispersion agree on the sign, and span 0.66 eV, or 44% of r²SCAN+rVV10's value."}, {"quantity": "reaction energy with its last product in the gas, from the layer and the gas apart", "eV": {"r²SCAN+rVV10": 1.74, "HSE06-D3(BJ)": 1.63, "optB88-vdW": 1.52, "rev-vdW-DF2": 1.82, "ωB97M-V": 1.2}, "agreement": "The slab's 5 methods with dispersion agree on the sign, and span 0.62 eV, or 36% of r²SCAN+rVV10's value."}], "states": [{"state": "the reaction's top", "energy_eV": 1.78, "lengths_Å": {"Ru122–O76": 3.14, "Ru122–C142": 2.99}, "height_of_its_Ru_above_the_undisturbed_layer's_highest_heavy_atom_Å": -0.4, "bonded_neighbours_Å": {"O76": "Si67 1.61, Si69 1.63", "Ru122": "C140 1.83, C134 2.11, C124 2.12, C125 2.14, C123 2.26, C126 2.31, C127 2.31", "C142": "O143 1.13"}, "bader_charges_e": {"O76": -1.68, "Ru122": 0.81, "C142": 1.15}, "gap_eV": {"r²SCAN+rVV10": 1.9, "HSE06-D3(BJ)": 2.96}, "dipole_e_Å": -0.02}, {"state": "the products on the surface", "energy_eV": 1.51, "lengths_Å": {"Ru122–O76": 2.41, "Ru122–C142": 4.56}, "height_of_its_Ru_above_the_undisturbed_layer's_highest_heavy_atom_Å": -1.0, "bonded_neighbours_Å": {"O76": "Si67 1.63, Si69 1.65", "Ru122": "C140 1.82, C134 2.12, C123 2.13, C124 2.15, C127 2.29, C125 2.30, C126 2.34", "C142": "O143 1.13"}, "bader_charges_e": {"O76": -1.65, "Ru122": 0.81, "C142": 1.21}, "gap_eV": {"r²SCAN+rVV10": 2.45, "HSE06-D3(BJ)": 3.57}, "dipole_e_Å": -0.13}, {"state": "the surface without what leaves", "energy_eV": 1.74, "lengths_Å": {"Ru122–O76": 2.42}, "height_of_its_Ru_above_the_undisturbed_layer's_highest_heavy_atom_Å": -1.0, "bonded_neighbours_Å": {"O76": "Si67 1.63, Si69 1.65", "Ru122": "C140 1.82, C134 2.12, C123 2.13, C124 2.15, C127 2.30, C125 2.30, C126 2.35"}, "bader_charges_e": {"O76": -1.65, "Ru122": 0.81}, "gap_eV": {"r²SCAN+rVV10": 2.45, "HSE06-D3(BJ)": 3.56}, "dipole_e_Å": -0.13}], "notes_on_the_results": {"doubts": ["Its saddle wasn't followed down to the reactants and the products."]}}, {"sort": "an attack across the Si–O bond that anchors the inhibitor", "equation": "O–[C₃H₉Si]* + RuCpEt(CO)₂ → O–Ru(C₅H₅)(CO)₂* + [C₃H₉Si]Et", "outcome": "DFT converged a saddle, which in the learned potential leads from the whole precursor to the products.", "doubts": ["Its way in between the inhibitors wasn't followed all the way from the gas, and may have a higher point."], "values": [{"quantity": "energy of the saddle, from the layer and the gas apart", "eV": {"r²SCAN+rVV10": 3.03, "HSE06-D3(BJ)": 3.09, "optB88-vdW": 2.8, "rev-vdW-DF2": 3.08, "ωB97M-V": 3.07}, "agreement": "The slab's 5 methods with dispersion agree on the sign, and span 0.29 eV, or 10% of r²SCAN+rVV10's value."}, {"quantity": "barrier, from the bound precursor to the saddle", "eV": {"r²SCAN+rVV10": 3.65, "HSE06-D3(BJ)": 3.8, "optB88-vdW": 3.64, "rev-vdW-DF2": 3.65, "ωB97M-V": 3.77}, "agreement": "The slab's 5 methods with dispersion span 0.16 eV, or 4% of r²SCAN+rVV10's value."}, {"quantity": "reaction energy with all the products on the surface, from the layer and the gas apart", "eV": {"r²SCAN+rVV10": 1.75, "HSE06-D3(BJ)": 1.71, "optB88-vdW": 1.38, "rev-vdW-DF2": 1.76, "ωB97M-V": 1.97}, "agreement": "The slab's 5 methods with dispersion agree on the sign, and span 0.59 eV, or 34% of r²SCAN+rVV10's value."}, {"quantity": "reaction energy with its last product in the gas, from the layer and the gas apart", "eV": {"r²SCAN+rVV10": 2.5, "HSE06-D3(BJ)": 2.53, "optB88-vdW": 2.32, "rev-vdW-DF2": 2.42, "ωB97M-V": 2.79}, "agreement": "The slab's 5 methods with dispersion agree on the sign, and span 0.47 eV, or 19% of r²SCAN+rVV10's value."}], "states": [{"state": "the reaction's top", "energy_eV": 3.03, "lengths_Å": {"Si109–C134": 2.45, "Ru122–O106": 2.19, "Si109–O106": 1.88, "Ru122–C134": 2.26}, "height_of_its_Ru_above_the_undisturbed_layer's_highest_heavy_atom_Å": -0.5, "bonded_neighbours_Å": {"O106": "Si71 1.62, Si109 1.88, Ru122 2.19", "Si109": "C114 1.87, C110 1.90, C118 1.90, O106 1.88, Ru122 2.59", "Ru122": "C140 1.83, C142 1.83, C126 2.24, C134 2.26, C118 2.52, O106 2.19, Si109 2.59", "C134": "H138 1.09, H139 1.11, C133 1.52, Ru122 2.26"}, "bader_charges_e": {"O106": -1.61, "Si109": 2.89, "Ru122": 0.92, "C134": -0.26}, "gap_eV": {"r²SCAN+rVV10": 2.36, "HSE06-D3(BJ)": 3.21}, "dipole_e_Å": -0.44}, {"state": "the products on the surface", "energy_eV": 1.75, "lengths_Å": {"Si109–C134": 1.89, "Ru122–O106": 1.99, "Si109–O106": 3.83, "Ru122–C134": 2.94}, "height_of_its_Ru_above_the_undisturbed_layer's_highest_heavy_atom_Å": -0.7, "bonded_neighbours_Å": {"O106": "Si71 1.59, Ru122 1.99", "Si109": "C114 1.87, C110 1.87, C118 1.88, C134 1.89", "Ru122": "C142 1.80, C140 1.86, C125 2.11, O106 1.99, H138 2.01", "C134": "H139 1.09, H138 1.12, C133 1.53, Si109 1.89"}, "bader_charges_e": {"O106": -1.46, "Si109": 2.94, "Ru122": 1.05, "C134": -0.67}, "gap_eV": {"r²SCAN+rVV10": 2.13, "HSE06-D3(BJ)": 2.93}, "dipole_e_Å": 0.06}, {"state": "the surface without what leaves", "energy_eV": 2.5, "lengths_Å": {"Ru122–O106": 1.99}, "height_of_its_Ru_above_the_undisturbed_layer's_highest_heavy_atom_Å": -1.5, "bonded_neighbours_Å": {"O106": "Si71 1.59, Ru122 1.99", "Ru122": "C142 1.80, C140 1.87, C125 2.09, O106 1.99"}, "bader_charges_e": {"O106": -1.46, "Ru122": 1.02}, "gap_eV": {"r²SCAN+rVV10": 1.88, "HSE06-D3(BJ)": 2.73}, "dipole_e_Å": 0.1}]}], "rates": {"celsius": [150, 250, 350], "gas_pressure_Pa": 10, "log10_collisions_with_a_site_per_second": [4.2, 4.2, 4.1], "the_whole_molecule": {"vibrations": "estimated", "entropy_of_adsorption_J_per_mol_K_at_250_C_and_1_bar": -191, "desorption": {"log10_prefactor_per_second_at_250_C": 17.9, "arrhenius_activation_energy_eV_at_250_C": {"r²SCAN+rVV10": 0.51, "optB88-vdW": 0.72, "HSE06-D3(BJ)": 0.59, "ωB97M-V": 0.58}, "log10_rate_constant_per_second": {"r²SCAN+rVV10": [11.8, 13.0, "at once"], "rev-vdW-DF2": [12.5, "at once", "at once"], "optB88-vdW": [9.3, 11.0, 12.1], "HSE06-D3(BJ)": [10.9, 12.3, "at once"], "ωB97M-V": [11.0, 12.3, "at once"], "spread": [3.2, null, null]}}, "log10_share_of_sites_taken_if_it_did_not_react": {"r²SCAN+rVV10": [-7.6, -8.9, -9.7], "rev-vdW-DF2": [-8.3, -9.4, -10.1], "optB88-vdW": [-5.1, -6.8, -7.9], "HSE06-D3(BJ)": [-6.7, -8.1, -9.0], "ωB97M-V": [-6.8, -8.2, -9.1], "spread": [3.2, 2.6, 2.2]}}, "reactions": [{"equation": "O–H* + RuCpEt(CO)₂ → O–RuEt(CO)₂* + CpH", "vibrations": "estimated", "over_its_transition_state_from_the_bound_molecule": {"log10_prefactor_per_second_at_250_C": 12.9, "arrhenius_activation_energy_eV_at_250_C": {"r²SCAN+rVV10": 1.55, "rev-vdW-DF2": 1.55, "optB88-vdW": 1.44, "HSE06-D3(BJ)": 1.66, "ωB97M-V": 1.89}, "log10_rate_constant_per_second": {"r²SCAN+rVV10": [-5.6, -2.1, 0.4], "rev-vdW-DF2": [-5.5, -2.0, 0.4], "optB88-vdW": [-4.2, -1.0, 1.3], "HSE06-D3(BJ)": [-6.8, -3.0, -0.5], "ωB97M-V": [-9.6, -5.3, -2.4], "spread": [5.4, 4.3, 3.7]}}, "log10_reverse_rate_constant_per_second": {"r²SCAN+rVV10": [9.2, 9.8, 10.3], "rev-vdW-DF2": [9.6, 10.1, 10.5], "optB88-vdW": [8.2, 9.0, 9.6], "HSE06-D3(BJ)": [8.5, 9.3, 9.8], "ωB97M-V": [6.4, 7.6, 8.4], "spread": [3.2, 2.5, 2.1]}, "desorption_of_its_by_product": {"log10_prefactor_per_second_at_250_C": 16.8, "arrhenius_activation_energy_eV_at_250_C": {"r²SCAN+rVV10": 0.84, "rev-vdW-DF2": 0.7, "optB88-vdW": 0.85, "HSE06-D3(BJ)": 0.82, "ωB97M-V": 0.98}, "log10_rate_constant_per_second": {"r²SCAN+rVV10": [6.8, 8.7, 10.0], "rev-vdW-DF2": [8.5, 10.1, 11.1], "optB88-vdW": [6.7, 8.6, 9.9], "HSE06-D3(BJ)": [7.1, 9.0, 10.2], "ωB97M-V": [5.1, 7.4, 8.9], "spread": [3.4, 2.7, 2.2]}}, "log10_chance_that_a_colliding_molecule_reacts_before_it_leaves": {"r²SCAN+rVV10": [-19.8, -16.2, -13.9], "rev-vdW-DF2": [-19.1, -15.9, -13.9], "optB88-vdW": [-15.1, -12.5, -11.0], "HSE06-D3(BJ)": [-19.1, -15.8, -13.8], "ωB97M-V": [-21.9, -18.0, -15.7], "spread": [6.8, 5.5, 4.7]}, "log10_rate_per_site_per_second_if_it_were_the_only_reaction": {"r²SCAN+rVV10": [-15.6, -12.0, -9.7], "rev-vdW-DF2": [-14.9, -11.7, -9.8], "optB88-vdW": [-10.9, -8.3, -6.8], "HSE06-D3(BJ)": [-14.9, -11.6, -9.6], "ωB97M-V": [-17.7, -13.9, -11.6], "spread": [6.8, 5.6, 4.8]}}, {"equation": "O–H* + RuCpEt(CO)₂ → O–Ru(C₅H₅)(CO)₂* + C₂H₆"}, {"equation": "RuCpEt(CO)₂ → Ru(C₅H₅)Et(CO)* + CO", "vibrations": "estimated", "over_its_transition_state_from_the_bound_molecule": {"log10_prefactor_per_second_at_250_C": 13.0, "log10_rate_constant_per_second": {"r²SCAN+rVV10": [-15.3, -9.9, -6.2], "rev-vdW-DF2": [-15.3, -9.9, -6.2], "optB88-vdW": [-14.0, -8.8, -5.3], "HSE06-D3(BJ)": [-14.8, -9.5, -5.9], "ωB97M-V": [-11.2, -6.6, -3.5], "spread": [4.1, 3.3, 2.7]}}, "log10_rate_per_site_per_second_if_it_were_the_only_reaction": {"r²SCAN+rVV10": [-22.9, -18.7, -15.9], "rev-vdW-DF2": [-23.6, -19.3, -16.3], "optB88-vdW": [-19.1, -15.6, -13.3], "HSE06-D3(BJ)": [-21.5, -17.6, -15.0], "ωB97M-V": [-18.0, -14.8, -12.5], "spread": [5.6, 4.5, 3.8]}}, {"equation": "O–[C₃H₉Si]* + RuCpEt(CO)₂ → O–Ru(C₅H₅)(CO)₂* + [C₃H₉Si]Et, where the inhibitor's group is in square brackets", "vibrations": "estimated", "over_its_transition_state_from_the_bound_molecule": {"log10_prefactor_per_second_at_250_C": 13.0, "log10_rate_constant_per_second": {"r²SCAN+rVV10": [-30.0, -21.8, -16.2], "rev-vdW-DF2": [-30.0, -21.8, -16.2], "optB88-vdW": [-29.8, -21.7, -16.1], "HSE06-D3(BJ)": [-31.7, -23.2, -17.4], "ωB97M-V": [-31.4, -23.0, -17.2], "spread": [1.9, 1.5, 1.3]}}, "log10_rate_per_site_per_second_if_it_were_the_only_reaction": {"r²SCAN+rVV10": [-37.7, -30.7, -25.9], "rev-vdW-DF2": [-38.3, -31.2, -26.3], "optB88-vdW": [-34.9, -28.5, -24.0], "HSE06-D3(BJ)": [-38.4, -31.3, -26.4], "ωB97M-V": [-38.2, -31.1, -26.3], "spread": [3.5, 2.8, 2.4]}}]}}, "run_times": ["annealing of the layer with the learned potential PET-MAD and D3(BJ) (121 atoms): 353 s on 16 vCPUs (AMD EPYC).", "search for the precursor's poses on the layer with the learned potential PET-MAD and D3(BJ) (143 atoms): 704 s on 16 vCPUs (AMD EPYC).", "search for the precursor's reaction in the layer with the learned potential PET-MAD and D3(BJ), 4 runs (143 atoms): 1,695 to 2,491 s each on 16 vCPUs (AMD EPYC).", "r²SCAN+rVV10 relaxation of a molecule in the DFT code, with the learned potential PET-MAD choosing the steps, 5 runs (2 to 22 atoms): 14 to 79 s each on 8 vCPUs (AMD EPYC, Intel Xeon).", "r²SCAN+rVV10 single point of a molecule in the DFT code, with a search for lower electronic states, 5 runs (2 to 22 atoms): 18 to 97 s each on 8 vCPUs (AMD EPYC, Intel Xeon).", "r²SCAN+rVV10 relaxation, with the learned potential PET-MAD choosing the steps, 18 runs (121 to 143 atoms): 27 to 468 s each on 16 vCPUs (AMD EPYC, Intel Xeon).", "anneals by molecular dynamics, and relaxations with a learned potential, and not DFT, 5 runs (143 atoms): 56 to 169 s each on one shared H100.", "r²SCAN+rVV10 single point, with a search for lower electronic states, 14 runs (121 to 143 atoms): 81 to 452 s each on 16 vCPUs (AMD EPYC, Intel Xeon).", "r²SCAN+rVV10 search for a saddle in the DFT code, with the learned potential PET-MAD choosing the steps, 7 runs (143 atoms): 98 to 710 s each on 16 vCPUs (AMD EPYC, Intel Xeon).", "rev-vdW-DF2 single point, with a search for lower electronic states (121 atoms): 69 s on 16 vCPUs (Intel Xeon).", "optB88-vdW single point, with a search for lower electronic states (121 atoms): 55 s on 16 vCPUs (AMD EPYC).", "HSE06-D3(BJ) single point, with a search for lower electronic states (121 atoms): 25 s on one H200.", "ωB97M-V single point, with a search for lower electronic states (121 atoms): 34 s on one H200.", "rev-vdW-DF2 single point of a molecule in the DFT code, with a search for lower electronic states, 5 runs (2 to 22 atoms): 12 to 69 s each on 8 vCPUs (AMD EPYC).", "optB88-vdW single point of a molecule in the DFT code, with a search for lower electronic states, 5 runs (2 to 22 atoms): 10 to 156 s each on 8 vCPUs (AMD EPYC, Intel Xeon).", "HSE06-D3(BJ) single point of a molecule in the DFT code, with a search for lower electronic states (22 atoms): 9 s on one H200.", "ωB97M-V single point of a molecule in the DFT code, with a search for lower electronic states (22 atoms): 16 s on one H200.", "HSE06-D3(BJ) single point of a molecule in the DFT code, with a search for lower electronic states, 4 runs (2 to 20 atoms): 11 to 32 s each on 8 vCPUs (AMD EPYC).", "ωB97M-V single point of a molecule in the DFT code, with a search for lower electronic states, 4 runs (2 to 20 atoms): 28 to 82 s each on 8 vCPUs (AMD EPYC, Intel Xeon).", "rev-vdW-DF2 single points on 13 structures in the DFT code, with a search for lower electronic states (143 atoms): 623 s on 16 vCPUs (AMD EPYC).", "optB88-vdW single points on 13 structures in the DFT code, with a search for lower electronic states (143 atoms): 545 s on 16 vCPUs (AMD EPYC).", "HSE06-D3(BJ) single points on 13 structures in the DFT code, with a search for lower electronic states (143 atoms): 211 s on one H100.", "ωB97M-V single points on 13 structures in the DFT code, with a search for lower electronic states (143 atoms): 509 s on one H100."]}